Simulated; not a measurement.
{"material": "amorphous Ta₅₇Al₄₃ oxide", "nominal_atomic_percent": {"Al": 14.01, "O": 67.43, "Ta": 18.57}, "how_its_cells_were_made": "The learned potential PET-MAD-S 1.6 cooled 6 melts of about 98 atoms (starting temperature 3800 to 4300 K) at 85 to 94 K/ps, with its pressure corrected to DFT's, to 45% of their starting temperature, and then to 300 K in a few ps. VASP, in r²SCAN+rVV10 without spin, then relaxed each glass's atoms and volume at 0 K. Springs kept the hot anions from pairing. So fast a quench leaves more disorder than a real glass has, and the composition may really crystallise or unmix.", "cell": "Number 6 of 6. One cell's values scatter about the glass's.", "atoms_in_the_cell": {"Al": 14, "O": 66, "Ta": 18}, "structure": {"method": "A learned potential's quench, last relaxed in r²SCAN+rVV10 by our DFT code.", "cubic_cell_side_angstrom": 10.609, "positions_angstrom": {"Al": [[3.68, 2.3, 3.76], [4.67, 5.09, 8.04], [7.78, 4.22, 9.76], [8.73, 1.99, 8.01], [1.18, 7.61, 4.56], [0.39, 2.88, 3.46], [7.19, 4.6, 6.93], [5.67, 2.52, 8.57], [7.68, 9.49, 7.25], [1.72, 9.53, 6.53], [1.39, 10.43, 3.54], [3.76, 2.61, 0.66], [3.87, 8.73, 4.41], [5.85, 4.47, 2.05]], "O": [[4.64, 2.92, 2.17], [2.43, 6.72, 0.9], [3.97, 4.03, 5.01], [4.61, 5.96, 9.58], [8.09, 8.69, 8.71], [5.11, 9.15, 3.27], [6.37, 4.32, 8.53], [2.12, 3.35, 3.2], [10.14, 7.03, 4.34], [7.39, 2.18, 9.25], [7.05, 3.05, 6.08], [7.59, 8.38, 0.78], [0.63, 10.02, 10.16], [1.13, 3.91, 5.8], [1.86, 2.35, 7.93], [7.37, 2.17, 2.43], [0.56, 9.62, 4.97], [5.64, 5.54, 6.55], [2.93, 1.79, 5.42], [4.29, 3.36, 7.75], [10.17, 7.73, 0.93], [8.75, 8.91, 5.94], [1.55, 7.76, 6.4], [8.44, 0.68, 0.62], [4.3, 5.41, 2.71], [2.93, 5.43, 7.4], [2.58, 10.18, 8.08], [0.52, 4.96, 1.66], [3.27, 0.94, 0.6], [8.27, 0.5, 7.11], [3.46, 9.64, 5.88], [6.5, 6.16, 1.77], [6.83, 3.82, 0.67], [4.71, 8.79, 9.05], [10.6, 7.56, 9.11], [10.45, 2.41, 1.84], [5.12, 2.35, 10.21], [2.66, 3.96, 0.59], [8.14, 8.46, 3.29], [2.38, 7.65, 9.14], [1.84, 6.14, 3.78], [0.38, 10.35, 2.07], [8.11, 5.98, 9.78], [4.02, 7.08, 4.95], [9.4, 3.69, 10.32], [1.0, 5.06, 9.32], [6.05, 9.13, 6.7], [2.79, 9.11, 0.64], [8.27, 0.89, 4.53], [1.14, 1.97, 10.42], [10.54, 5.78, 6.91], [8.27, 5.6, 5.85], [3.06, 0.55, 3.12], [0.36, 10.54, 7.17], [6.39, 4.23, 3.77], [5.29, 0.91, 7.88], [9.86, 2.19, 6.48], [8.73, 3.89, 7.77], [0.42, 1.29, 4.27], [5.3, 1.59, 4.34], [9.65, 3.76, 4.24], [5.74, 0.28, 1.18], [2.28, 8.75, 3.6], [9.92, 1.26, 9.08], [6.55, 6.89, 4.23], [5.03, 8.33, 1.05]], "Ta": [[9.86, 4.17, 6.06], [6.83, 1.77, 0.69], [1.34, 6.38, 7.93], [1.11, 8.19, 0.04], [3.99, 7.51, 10.3], [4.01, 10.21, 1.64], [0.58, 3.88, 0.12], [8.72, 7.64, 10.09], [9.74, 0.42, 5.58], [5.06, 5.6, 4.68], [4.57, 9.9, 7.53], [6.93, 2.34, 4.3], [2.37, 5.22, 2.31], [2.79, 3.26, 6.46], [8.44, 7.4, 4.83], [1.16, 0.83, 8.73], [10.3, 0.87, 0.77], [6.55, 7.9, 2.33]]}}, "density": {"method": "The volume that VASP's r²SCAN+rVV10 gave after the learned potential's quench.", "known_error": "It was 4% from the measured density (root mean square) in 45 oxide glasses and dense films.", "g_per_cm3": 6.52}, "thermal_conductivity": {"method": "Calculated by the harmonic theory of Allen and Feldman, in r²SCAN+rVV10 without spin, by our plane-wave PAW DFT code. That relaxed the cell's atoms again at its volume, to 0.003 eV/Å, and found its force constants by perturbation theory, at 500 eV and Γ. They were interpolated to 4×4×4 wavevectors, with the long-ranged forces of the Born charges. A mode's diffusivity sums its couplings to the others by the heat flux, and we gave that sum's delta function a Gaussian's standard deviation of 1.3 meV, which is four spacings of the lower half of the modes. The modes have Bose–Einstein statistics, and the structure is frozen at every temperature. Anharmonicity, the long free paths of sound waves, any electrons' heat and a film's interfaces are left out.", "known_error": "It usually reads low, and it failed its check on films. For about 55 bulk oxide glasses at room temperature, it gave a median 0.8 of the measured value, and 0.65 to 1.1 for eight in ten. About a quarter of those were measured as diffusivities, which we multiplied by our own heat capacities. For 19 oxide and nitride films the median was 0.8 too, but that range was 0.5 to 1.6, and it predicted the changes between one laboratory's films no better than assuming none. In–Zn and In–Ga–Zn oxides read 0.45 to 0.75, and no oxide of Hf or Zr could be checked. Other temperatures are nearly unchecked, and the cold values can be much lower still, as Si₃N₄'s was at 100 K.", "at_300_k_w_per_m_k": 0.809, "along_x_y_and_z_at_300_k_w_per_m_k": [0.864, 0.796, 0.767], "by_temperature_w_per_m_k": {"100 K": 0.365, "150 K": 0.526, "200 K": 0.649, "250 K": 0.74, "300 K": 0.809, "400 K": 0.9, "500 K": 0.954, "600 K": 0.987}}, "dielectric_response": {"method": "Perturbation theory in r²SCAN+rVV10 by our DFT code, on a shifted 2×2×2 mesh, with the ions' part from the harmonic modes at Γ. One soft mode can dominate that part in a cell.", "known_error": "These weren't themselves checked against measurements. In 356 oxide cells both constants were a median 2% above those of a method in VASP, whose static constant erred by about 25% against measured oxides. That one was 1.6 to 1.8 times too high for five of nine films with much La or Zr, and only 0.4 to 0.6 of the four highest measured constants, those of Nb₂O₅, SrTa₂O₆, LaLuO₃ and a bismuth borate.", "electronic_dielectric_constant": 3.86, "static_dielectric_constant": 14.9, "mean_born_charges_e": {"Al": 3.21, "O": -2.25, "Ta": 5.74}}, "run_times": ["r²SCAN+rVV10 relaxation, perturbation theory with a field and Allen–Feldman sums in our DFT code (98 atoms): 429 s on 16 vCPUs (AMD EPYC)."]}